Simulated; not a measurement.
{"material": "Ti₂AlC on O-terminated diamond(001)", "family": "contacts to diamond", "design": {"semiconductor": "diamond", "face": "(001)", "contact": "Ti2AlC", "termination": "O"}, "name": "Ti₂AlC on O-terminated diamond(001)", "semiconductor": "diamond", "semiconductor_face": "(001)", "contact": "Ti2AlC", "contact_structure": "MAX phase", "contact_space_group": "P6_3/mmc", "spin": "none, so any magnetic order is left out", "terminating_element": "O", "segregated_element": null, "method": "Periodic cells of alternating semiconductor and contact, each with two interfaces and its own orientation of the contact, which takes the strain. The learned potential PET-MAD chose each cell's endings and arrangement. Our DFT code then relaxed all but the semiconductor's middle in r²SCAN (PAW, 480 eV). A barrier joins r²SCAN's Fermi level to the bulk's HSE06 band edges through the electrostatic potential in that middle, with spin–orbit coupling in the valence edge. It and the interface energy are means of the cell's two interfaces. The interface energy is against the bulk semiconductor and the strained contact, whose strain energy is the learned potential's, at the chemical potentials given, which are in the middle of any range that is left free, and against the pure element for any added atoms. That with no reservoir has each cell at the potentials that favour it least, of those that the two crystals allow. A relaxation has settled once its forces are under 0.12 eV/Å and the next step promises under 0.03 eV, or once they are under 0.35 eV/Å and two steps have gained under 0.03 eV.", "check_against_measurements": {"summary": "This method failed its comparison with measurements on such contacts. Against published hole barriers of 38 contacts on bare or terminated diamond, it was 0.62 eV off (root mean square), and 0.31 eV too high on average. The difference between two contacts or terminations was 0.66 eV off, which ties with the 0.67 eV of predicting none. Compounds and interface energies are unchecked. That comparison came before terminated faces were made to keep their order, and a rerun of most of those cases was no better. The calculated gap is 5.30 eV, against a measured 5.47 (as quoted by Baumann and Nemanich, Journal of Applied Physics 83, 2072, 1998). So these values are this method's, and aren't known to be a real contact's.", "properties": {}}, "notes": ["the interface energy includes the added atoms' binding, against their own gas or crystal, so it can be negative", "every interface is clean and at 0 K; the search lets the outer 3 to 4 Å of each crystal mix, which for a reactive metal can take up most or all of the contact, as that may be only 11 Å thick", "the search is short and can miss the lowest arrangement, and the barriers have no image lowering or band bending", "the k-mesh is shifted to leave out the zone's centre, so states at a band's very edge aren't sampled; a negative barrier means that the Fermi level lies in the band, and its size is rough", "VASP supplied the band edges' small steps from the k-mesh to the true extrema, and the spin–orbit shift", "each face has one terminating atom for each of its outer atoms, and the search favoured arrangements that keep that layer on it under the contact"], "electron_barrier_eV": 3.62, "hole_barrier_eV": 1.67, "hse06_band_gap_eV": 5.3, "interface_energy_J_per_m2": -7.11, "interface_energy_with_no_reservoir_J_per_m2": -5.33, "values_are": "means over the cells", "cells_without_a_result": 0, "barrier_standard_error_eV": 0.37, "barrier_standard_error_is": "from the 0.52 eV by which such a contact's cells usually scatter", "chemical_potentials_against_the_elements_eV": {"C": 0.0, "Ti": -0.83, "Al": -1.66}, "cells": [{"contact_face": "(0001)", "contact_strains_percent": [-1.1, -4.8], "area_angstrom2": 38.0, "formula": "C152Al15O12Ti40", "electron_barrier_eV": 3.73, "hole_barrier_eV": 1.57, "interface_energy_J_per_m2": -6.93, "k_mesh": [6, 4, 1], "largest_force_eV_per_angstrom": 0.284, "relaxation_settled": true, "thickest_mixed_layer_angstrom": 0.0, "contact_atoms": 75, "contact_atoms_over_3.6_angstrom_from_the_semiconductors": 65, "structure_from_the_learned_potential": {"lattice_angstrom": [[-5.035, 0.0, 0.0], [-2.518, -7.553, 0.0], [1.248, -0.547, 47.278]], "species": ["Ti", "Ti", "Ti", "Ti", "Ti", "C", "C", "C", "C", "C", "Ti", "Ti", "Ti", "Ti", "Ti", "O", "O", "O", "O", "O", "O", "C", "C", "C", "C", "C", "C", "C", "C", "C", "C", "C", "C", "C", "C", "C", "C", "C", "C", "C", "C", "C", "C", "C", "C", "C", "C", "C", "C", "C", "C", "C", "C", "C", "C", "C", "C", "C", "C", "C", "C", "C", "C", "C", "C", "C", "C", "C", "C", "C", "C", "C", "C", "C", "C", "C", "C", "C", "C", "C", "C", "C", "C", "C", "C", "C", "C", "C", "C", "C", "C", "C", "C", "C", "C", "C", "C", "C", "C", "C", "C", "C", "C", "C", "C", "C", "C", "C", "C", "C", "C", "C", "C", "C", "C", "C", "C", "C", "C", "C", "C", "C", "C", "C", "C", "C", "C", "C", "C", "C", "C", "C", "C", "C", "C", "C", "C", "C", "C", "C", "C", "C", "C", "C", "C", "C", "C", "C", "C", "C", "C", "C", "C", "O", "O", "O", "O", "O", "O", "Ti", "Ti", "Ti", "Ti", "Ti", "C", "C", "C", "C", "C", "Ti", "Ti", "Ti", "Ti", "Ti", "Al", "Al", "Al", "Al", "Al", "Ti", "Ti", "Ti", "Ti", "Ti", "C", "C", "C", "C", "C", "Ti", "Ti", "Ti", "Ti", "Ti", "Al", "Al", "Al", "Al", "Al", "Ti", "Ti", "Ti", "Ti", "Ti", "C", "C", "C", "C", "C", "Ti", "Ti", "Ti", "Ti", "Ti", "Al", "Al", "Al", "Al", "Al"], "cartesian_positions_angstrom": [[-2.816, -4.009, -14.852], [-5.319, -2.498, -14.852], [-2.816, -0.988, -14.851], [-5.328, -5.528, -14.835], [-2.811, -7.024, -14.834], [-4.488, -4.007, -13.698], [-4.487, -0.99, -13.694], [-2.003, -2.499, -13.667], [-1.988, -5.526, -13.654], [-4.503, -7.025, -13.654], [-6.201, -4.001, -12.556], [-1.163, -1.0, -12.551], [-6.189, -7.057, -12.401], [-3.675, -5.49, -12.393], [-3.729, -2.503, -12.332], [-2.556, -3.886, -11.124], [-2.558, -1.139, -11.126], [-4.961, -3.705, -11.065], [-4.965, -1.323, -11.063], [-2.541, -6.398, -11.006], [-5.06, -6.177, -11.001], [-2.519, -4.214, -9.768], [-2.521, -0.811, -9.772], [-5.023, -3.365, -9.74], [-5.025, -1.662, -9.741], [-2.518, -5.917, -9.722], [-5.035, -6.662, -9.72], [-1.259, -3.776, -8.942], [-1.262, -1.251, -8.943], [-3.768, -3.78, -8.919], [-3.766, -1.252, -8.925], [-6.298, -6.294, -8.89], [-3.779, -6.288, -8.891], [-1.314, -2.514, -8.026], [-6.237, -5.026, -8.008], [-3.709, -2.512, -8.014], [-1.204, -0.001, -8.008], [-3.825, -5.032, -7.997], [-3.827, -0.004, -8.002], [-5.032, -2.513, -7.141], [-5.032, -7.555, -7.129], [-2.511, -5.041, -7.127], [-2.51, -2.512, -7.104], [-5.032, -5.036, -7.095], [0.002, -0.004, -7.098], [-2.514, -1.251, -6.226], [-5.028, -1.263, -6.227], [-5.035, -3.769, -6.237], [-5.031, -6.3, -6.225], [-2.513, -6.296, -6.22], [-2.512, -3.781, -6.235], [-1.253, -1.261, -5.338], [-3.771, -1.263, -5.336], [-1.255, -3.773, -5.345], [-6.286, -6.296, -5.336], [-3.774, -3.773, -5.346], [-3.774, -6.296, -5.333], [-6.289, -5.032, -4.451], [-6.297, -7.556, -4.446], [-3.778, -2.518, -4.445], [-3.781, -5.031, -4.448], [-1.258, -2.522, -4.446], [-1.256, -0.003, -4.442], [-5.036, -5.036, -3.561], [-5.036, -2.518, -3.561], [-2.518, -5.036, -3.561], [-2.518, -2.518, -3.561], [-2.518, 0.0, -3.561], [0.0, 0.0, -3.561], [-5.036, -3.777, -2.67], [-5.036, -1.259, -2.67], [-2.518, -3.777, -2.67], [-2.518, -1.259, -2.67], [-5.036, -6.294, -2.67], [-2.518, -6.294, -2.67], [-3.777, -6.294, -1.78], [-3.777, -3.777, -1.78], [-6.294, -6.294, -1.78], [-6.294, -3.777, -1.78], [-1.259, -1.259, -1.78], [-3.777, -1.259, -1.78], [-3.777, -5.036, -0.89], [-3.777, -2.518, -0.89], [-6.294, -5.036, -0.89], [-1.259, -2.518, -0.89], [-1.259, 0.0, -0.89], [-3.777, 0.0, -0.89], [-2.518, -7.553, 0.0], [-2.518, -5.036, 0.0], [-5.036, -7.553, 0.0], [-5.036, -5.036, 0.0], [-5.036, -2.518, 0.0], [-2.518, -2.518, 0.0], [-2.518, -6.294, 0.89], [-2.518, -3.777, 0.89], [-5.036, -6.294, 0.89], [-5.036, -3.777, 0.89], [-5.036, -1.259, 0.89], [-2.518, -1.259, 0.89], [-3.777, -1.259, 1.78], [-6.294, -6.294, 1.78], [-1.259, -1.259, 1.78], [-3.777, -6.294, 1.78], [-3.777, -3.777, 1.78], [-1.259, -3.777, 1.78], [-6.294, -7.553, 2.67], [-6.294, -5.036, 2.67], [-3.777, -7.553, 2.67], [-3.777, -5.036, 2.67], [-3.777, -2.518, 2.67], [-1.259, -2.518, 2.67], [-2.518, -2.518, 3.561], [-5.036, -7.553, 3.561], [-5.036, -2.518, 3.561], [-2.518, -7.553, 3.561], [-2.518, -5.036, 3.561], [-5.036, -5.036, 3.561], [-5.039, -1.261, 4.45], [-5.036, -3.773, 4.445], [-2.52, -3.778, 4.446], [-2.516, -1.255, 4.442], [-5.039, -6.299, 4.452], [-2.518, -6.293, 4.45], [-1.264, -1.256, 5.333], [-1.259, -3.77, 5.33], [-3.779, -3.783, 5.335], [-3.775, -1.248, 5.328], [-3.777, -6.296, 5.338], [-6.298, -6.303, 5.345], [-3.779, -2.509, 6.199], [-1.257, -0.001, 6.22], [-6.3, -5.034, 6.204], [-3.772, -5.043, 6.239], [-1.258, -2.51, 6.235], [-6.294, -7.559, 6.256], [-5.09, -5.026, 7.099], [-2.576, -2.513, 7.107], [-2.466, -5.037, 7.114], [-4.981, -2.521, 7.114], [-4.974, -7.547, 7.128], [-2.576, -7.562, 7.14], [-2.518, -3.772, 7.996], [-5.034, -3.78, 8.003], [-5.033, -6.275, 8.019], [-2.517, -1.261, 8.026], [-2.524, -6.289, 8.039], [-5.04, -1.274, 8.051], [-1.257, -3.402, 8.825], [-3.772, -4.153, 8.831], [-3.773, -0.853, 8.845], [-6.288, -6.702, 8.834], [-3.782, -5.859, 8.867], [-1.272, -1.702, 8.871], [-6.316, -3.89, 10.104], [-3.805, -3.666, 10.113], [-3.713, -1.19, 10.166], [-6.223, -6.371, 10.162], [-3.813, -6.19, 10.223], [-1.298, -1.376, 10.227], [-2.47, -0.017, 11.433], [-4.936, -4.582, 11.495], [-2.413, -3.019, 11.506], [-4.94, -1.524, 11.65], [-2.426, -6.073, 11.653], [-3.247, -4.549, 12.755], [-5.762, -3.048, 12.756], [-0.745, -0.022, 12.767], [-3.229, -1.531, 12.793], [-5.749, -6.066, 12.797], [-4.069, -3.05, 13.936], [-1.551, -4.547, 13.937], [-1.557, -1.532, 13.952], [-4.06, -0.022, 13.953], [-4.076, -6.064, 13.953], [-4.902, -4.548, 16.232], [-2.385, -3.042, 16.232], [-4.899, -1.533, 16.236], [-2.383, -0.019, 16.234], [-2.382, -6.059, 16.237], [-1.557, -4.553, 18.539], [-4.074, -3.042, 18.539], [-1.557, -1.532, 18.538], [-4.075, -0.021, 18.539], [-4.074, -6.063, 18.538], [-5.761, -6.064, 19.712], [-3.243, -4.554, 19.712], [-5.761, -3.043, 19.712], [-3.243, -1.532, 19.712], [-0.726, -0.022, 19.711], [-4.931, -4.553, 20.891], [-2.413, -3.043, 20.891], [-4.931, -1.532, 20.891], [-2.413, -0.022, 20.89], [-2.413, -6.064, 20.891], [-1.586, -4.553, 23.191], [-4.103, -3.043, 23.191], [-1.586, -1.532, 23.191], [-4.103, -0.022, 23.191], [-4.104, -6.064, 23.191], [-4.934, -4.56, 25.492], [-2.416, -3.05, 25.492], [-4.934, -1.539, 25.492], [-2.416, -0.029, 25.492], [-2.416, -6.071, 25.492], [-5.765, -6.071, 26.665], [-3.247, -4.561, 26.665], [-5.765, -3.05, 26.666], [-3.247, -1.54, 26.665], [-0.729, -0.029, 26.665], [-1.56, -4.56, 27.844], [-4.078, -3.049, 27.843], [-1.56, -1.538, 27.843], [-4.077, -0.028, 27.842], [-4.077, -6.071, 27.842], [-4.906, -4.558, 30.144], [-2.39, -3.044, 30.147], [-4.906, -1.53, 30.144], [-2.392, -0.02, 30.149], [-2.392, -6.069, 30.15]]}, "structure_relaxed_in_r2scan": {"lattice_angstrom": [[-5.035, 0.0, 0.0], [-2.518, -7.553, 0.0], [1.251, -0.536, 47.281]], "species": ["Ti", "Ti", "Ti", "Ti", "Ti", "C", "C", "C", "C", "C", "Ti", "Ti", "Ti", "Ti", "Ti", "O", "O", "O", "O", "O", "O", "C", "C", "C", "C", "C", "C", "C", "C", "C", "C", "C", "C", "C", "C", "C", "C", "C", "C", "C", "C", "C", "C", "C", "C", "C", "C", "C", "C", "C", "C", "C", "C", "C", "C", "C", "C", "C", "C", "C", "C", "C", "C", "C", "C", "C", "C", "C", "C", "C", "C", "C", "C", "C", "C", "C", "C", "C", "C", "C", "C", "C", "C", "C", "C", "C", "C", "C", "C", "C", "C", "C", "C", "C", "C", "C", "C", "C", "C", "C", "C", "C", "C", "C", "C", "C", "C", "C", "C", "C", "C", "C", "C", "C", "C", "C", "C", "C", "C", "C", "C", "C", "C", "C", "C", "C", "C", "C", "C", "C", "C", "C", "C", "C", "C", "C", "C", "C", "C", "C", "C", "C", "C", "C", "C", "C", "C", "C", "C", "C", "C", "C", "C", "O", "O", "O", "O", "O", "O", "Ti", "Ti", "Ti", "Ti", "Ti", "C", "C", "C", "C", "C", "Ti", "Ti", "Ti", "Ti", "Ti", "Al", "Al", "Al", "Al", "Al", "Ti", "Ti", "Ti", "Ti", "Ti", "C", "C", "C", "C", "C", "Ti", "Ti", "Ti", "Ti", "Ti", "Al", "Al", "Al", "Al", "Al", "Ti", "Ti", "Ti", "Ti", "Ti", "C", "C", "C", "C", "C", "Ti", "Ti", "Ti", "Ti", "Ti", "Al", "Al", "Al", "Al", "Al"], "cartesian_positions_angstrom": [[-2.812, -4.016, -14.836], [-5.32, -2.509, -14.82], [-2.813, -1.002, -14.836], [-5.325, -5.532, -14.818], [-2.806, -7.039, -14.818], [-4.481, -4.015, -13.652], [-4.482, -0.999, -13.65], [-1.997, -2.507, -13.621], [-1.982, -5.535, -13.637], [-4.498, -7.033, -13.64], [-6.204, -4.013, -12.521], [-1.168, -0.999, -12.52], [-6.182, -7.052, -12.434], [-3.665, -5.513, -12.43], [-3.714, -2.507, -12.363], [-2.557, -3.876, -11.107], [-2.557, -1.156, -11.106], [-4.97, -3.701, -11.048], [-4.972, -1.334, -11.047], [-2.53, -6.396, -11.011], [-5.046, -6.191, -11.009], [-2.528, -4.211, -9.76], [-2.529, -0.828, -9.759], [-5.033, -3.367, -9.731], [-5.033, -1.666, -9.731], [-2.519, -5.927, -9.726], [-5.036, -6.666, -9.727], [-1.267, -3.784, -8.938], [-1.267, -1.254, -8.936], [-3.775, -3.781, -8.921], [-3.774, -1.26, -8.92], [-6.294, -6.295, -8.899], [-3.781, -6.288, -8.9], [-1.322, -2.52, -8.022], [-6.245, -5.032, -8.007], [-3.713, -2.52, -8.011], [-1.208, 0.001, -8.013], [-3.829, -5.032, -8.0], [-3.829, -0.004, -8.007], [-5.036, -2.51, -7.146], [-5.034, -7.552, -7.137], [-2.517, -5.038, -7.132], [-2.516, -2.515, -7.101], [-5.039, -5.034, -7.1], [-0.002, -0.002, -7.105], [-2.518, -1.251, -6.23], [-5.037, -1.26, -6.229], [-5.036, -3.767, -6.238], [-5.035, -6.3, -6.228], [-2.521, -6.293, -6.228], [-2.518, -3.781, -6.235], [-1.261, -1.262, -5.339], [-3.777, -1.26, -5.338], [-1.259, -3.775, -5.346], [-6.296, -6.292, -5.339], [-3.777, -3.773, -5.345], [-3.778, -6.293, -5.337], [-6.294, -5.031, -4.451], [-6.296, -7.552, -4.45], [-3.774, -2.519, -4.451], [-3.776, -5.032, -4.453], [-1.262, -2.521, -4.45], [-1.257, -0.001, -4.452], [-5.036, -5.036, -3.561], [-5.036, -2.518, -3.561], [-2.518, -5.036, -3.561], [-2.518, -2.518, -3.561], [-2.518, 0.0, -3.561], [0.0, 0.0, -3.561], [-5.036, -3.777, -2.67], [-5.036, -1.259, -2.67], [-2.518, -3.777, -2.67], [-2.518, -1.259, -2.67], [-5.036, -6.294, -2.67], [-2.518, -6.294, -2.67], [-3.777, -6.294, -1.78], [-3.777, -3.777, -1.78], [-6.294, -6.294, -1.78], [-6.294, -3.777, -1.78], [-1.259, -1.259, -1.78], [-3.777, -1.259, -1.78], [-3.777, -5.036, -0.89], [-3.777, -2.518, -0.89], [-6.294, -5.036, -0.89], [-1.259, -2.518, -0.89], [-1.259, 0.0, -0.89], [-3.777, 0.0, -0.89], [-2.518, -7.553, 0.0], [-2.518, -5.036, 0.0], [-5.036, -7.553, 0.0], [-5.036, -5.036, 0.0], [-5.036, -2.518, 0.0], [-2.518, -2.518, 0.0], [-2.518, -6.294, 0.89], [-2.518, -3.777, 0.89], [-5.036, -6.294, 0.89], [-5.036, -3.777, 0.89], [-5.036, -1.259, 0.89], [-2.518, -1.259, 0.89], [-3.777, -1.259, 1.78], [-6.294, -6.294, 1.78], [-1.259, -1.259, 1.78], [-3.777, -6.294, 1.78], [-3.777, -3.777, 1.78], [-1.259, -3.777, 1.78], [-6.294, -7.553, 2.67], [-6.294, -5.036, 2.67], [-3.777, -7.553, 2.67], [-3.777, -5.036, 2.67], [-3.777, -2.518, 2.67], [-1.259, -2.518, 2.67], [-2.518, -2.518, 3.561], [-5.036, -7.553, 3.561], [-5.036, -2.518, 3.561], [-2.518, -7.553, 3.561], [-2.518, -5.036, 3.561], [-5.036, -5.036, 3.561], [-5.033, -1.257, 4.452], [-5.036, -3.777, 4.45], [-2.516, -3.777, 4.451], [-2.522, -1.258, 4.449], [-5.036, -6.295, 4.448], [-2.519, -6.296, 4.448], [-1.26, -1.262, 5.337], [-1.258, -3.768, 5.341], [-3.777, -3.779, 5.34], [-3.776, -1.256, 5.348], [-3.776, -6.295, 5.336], [-6.296, -6.305, 5.338], [-3.778, -2.518, 6.217], [-1.259, -0.001, 6.215], [-6.3, -5.04, 6.203], [-3.774, -5.041, 6.239], [-1.26, -2.511, 6.245], [-6.297, -7.554, 6.257], [-5.09, -5.04, 7.104], [-2.569, -2.521, 7.118], [-2.466, -5.037, 7.117], [-4.987, -2.524, 7.118], [-4.974, -7.552, 7.124], [-2.581, -7.554, 7.135], [-2.522, -3.779, 8.013], [-5.037, -3.786, 8.006], [-5.034, -6.289, 8.028], [-2.519, -1.262, 8.026], [-2.526, -6.287, 8.044], [-5.044, -1.271, 8.04], [-1.258, -3.411, 8.836], [-3.78, -4.149, 8.841], [-3.778, -0.85, 8.838], [-6.292, -6.699, 8.842], [-3.786, -5.865, 8.871], [-1.272, -1.691, 8.868], [-6.307, -3.881, 10.119], [-3.79, -3.678, 10.125], [-3.72, -1.179, 10.157], [-6.226, -6.367, 10.161], [-3.814, -6.198, 10.218], [-1.302, -1.365, 10.217], [-2.458, -0.016, 11.475], [-4.928, -4.567, 11.54], [-2.408, -3.026, 11.545], [-4.946, -1.527, 11.63], [-2.432, -6.067, 11.634], [-3.244, -4.546, 12.75], [-5.761, -3.048, 12.749], [-0.742, -0.021, 12.733], [-3.225, -1.528, 12.762], [-5.744, -6.065, 12.764], [-4.07, -3.045, 13.929], [-1.551, -4.552, 13.929], [-1.557, -1.53, 13.947], [-4.065, -0.023, 13.932], [-4.076, -6.068, 13.949], [-4.875, -4.553, 16.225], [-2.356, -3.044, 16.224], [-4.872, -1.531, 16.226], [-2.356, -0.023, 16.225], [-2.354, -6.064, 16.227], [-1.547, -4.554, 18.544], [-4.064, -3.044, 18.544], [-1.548, -1.532, 18.542], [-4.064, -0.022, 18.544], [-4.065, -6.065, 18.542], [-5.751, -6.063, 19.714], [-3.234, -4.552, 19.713], [-5.752, -3.041, 19.713], [-3.234, -1.531, 19.714], [-0.716, -0.02, 19.712], [-4.921, -4.55, 20.886], [-2.403, -3.039, 20.887], [-4.921, -1.529, 20.886], [-2.403, -0.018, 20.887], [-2.404, -6.061, 20.886], [-1.601, -4.552, 23.196], [-4.118, -3.041, 23.196], [-1.601, -1.53, 23.196], [-4.118, -0.02, 23.196], [-4.119, -6.062, 23.196], [-4.922, -4.551, 25.505], [-2.404, -3.04, 25.505], [-4.922, -1.529, 25.505], [-2.404, -0.019, 25.505], [-2.404, -6.061, 25.505], [-5.753, -6.063, 26.679], [-3.235, -4.552, 26.678], [-5.753, -3.042, 26.68], [-3.235, -1.531, 26.678], [-0.718, -0.021, 26.679], [-1.549, -4.554, 27.849], [-4.066, -3.044, 27.848], [-1.55, -1.534, 27.85], [-4.066, -0.022, 27.848], [-4.066, -6.066, 27.848], [-4.875, -4.553, 30.165], [-2.359, -3.045, 30.166], [-4.875, -1.533, 30.166], [-2.36, -0.023, 30.167], [-2.358, -6.067, 30.168]]}}, {"contact_face": "(0001)", "contact_strains_percent": [-4.8, -5.8], "area_angstrom2": 50.7, "formula": "C181Al14O16Ti42", "electron_barrier_eV": 3.52, "hole_barrier_eV": 1.78, "interface_energy_J_per_m2": -7.29, "k_mesh": [6, 4, 1], "largest_force_eV_per_angstrom": 0.274, "relaxation_settled": true, "thickest_mixed_layer_angstrom": 0.0, "contact_atoms": 77, "contact_atoms_over_3.6_angstrom_from_the_semiconductors": 63, "structure_from_the_learned_potential": {"lattice_angstrom": [[-5.035, 0.0, 0.0], [-2.518, -10.071, 0.0], [-1.459, -1.265, 38.686]], "species": ["Ti", "Ti", "Ti", "Ti", "Ti", "Ti", "Ti", "C", "C", "C", "C", "C", "C", "C", "Ti", "Ti", "Ti", "Ti", "Ti", "Ti", "Ti", "O", "O", "O", "O", "O", "O", "O", "O", "C", "C", "C", "C", "C", "C", "C", "C", "C", "C", "C", "C", "C", "C", "C", "C", "C", "C", "C", "C", "C", "C", "C", "C", "C", "C", "C", "C", "C", "C", "C", "C", "C", "C", "C", "C", "C", "C", "C", "C", "C", "C", "C", "C", "C", "C", "C", "C", "C", "C", "C", "C", "C", "C", "C", "C", "C", "C", "C", "C", "C", "C", "C", "C", "C", "C", "C", "C", "C", "C", "C", "C", "C", "C", "C", "C", "C", "C", "C", "C", "C", "C", "C", "C", "C", "C", "C", "C", "C", "C", "C", "C", "C", "C", "C", "C", "C", "C", "C", "C", "C", "C", "C", "C", "C", "C", "C", "C", "C", "C", "C", "C", "C", "C", "C", "C", "C", "C", "C", "C", "C", "C", "C", "C", "C", "C", "C", "C", "C", "C", "C", "C", "C", "C", "C", "C", "C", "C", "C", "C", "C", "C", "C", "C", "C", "C", "C", "C", "C", "C", "C", "C", "C", "C", "C", "C", "C", "C", "C", "C", "O", "O", "O", "O", "O", "O", "O", "O", "Ti", "Ti", "Ti", "Ti", "Ti", "Ti", "Ti", "C", "C", "C", "C", "C", "C", "C", "Ti", "Ti", "Ti", "Ti", "Ti", "Ti", "Ti", "Al", "Al", "Al", "Al", "Al", "Al", "Al", "Ti", "Ti", "Ti", "Ti", "Ti", "Ti", "Ti", "C", "C", "C", "C", "C", "C", "C", "Ti", "Ti", "Ti", "Ti", "Ti", "Ti", "Ti", "Al", "Al", "Al", "Al", "Al", "Al", "Al"], "cartesian_positions_angstrom": [[-0.947, -1.257, -13.106], [-3.453, -2.708, -13.089], [-5.97, -9.878, -13.089], [-5.987, -4.144, -13.071], [-3.469, -8.442, -13.07], [-3.479, -5.573, -13.057], [-5.997, -7.014, -13.057], [-4.303, -9.896, -11.914], [-1.786, -2.689, -11.915], [-4.274, -1.257, -11.907], [-1.823, -5.558, -11.863], [-4.34, -7.027, -11.862], [-6.812, -8.45, -11.849], [-4.294, -4.135, -11.849], [-2.602, -9.907, -10.75], [-5.12, -2.676, -10.752], [-5.199, -5.588, -10.66], [-2.68, -6.994, -10.659], [-2.563, -1.256, -10.584], [-2.585, -4.079, -10.537], [-5.104, -8.503, -10.537], [-6.209, -7.303, -9.316], [-3.694, -5.278, -9.32], [-3.763, -2.559, -9.286], [-6.282, -10.027, -9.284], [-1.364, -0.064, -9.273], [-1.366, -2.45, -9.272], [-1.214, -4.857, -9.148], [-3.732, -7.725, -9.146], [-3.789, -2.078, -7.973], [-3.789, -0.415, -7.963], [-6.268, -7.045, -7.95], [-3.751, -5.535, -7.953], [-1.282, -0.437, -7.948], [-1.282, -2.077, -7.948], [-6.277, -5.413, -7.895], [-3.761, -7.171, -7.895], [-5.041, -2.435, -7.154], [-5.046, -0.065, -7.146], [-2.532, -0.074, -7.132], [-2.536, -2.43, -7.134], [-5.012, -5.113, -7.106], [-2.493, -7.473, -7.118], [-2.513, -5.124, -7.107], [-5.031, -7.462, -7.108], [-5.024, -3.766, -6.316], [-2.525, -3.773, -6.32], [-2.512, -8.809, -6.303], [-5.042, -8.809, -6.305], [-5.043, -1.253, -6.161], [-2.53, -1.249, -6.151], [-5.026, -6.29, -6.129], [-2.505, -6.299, -6.135], [-3.778, -8.811, -5.378], [-3.771, -3.766, -5.394], [-1.262, -3.774, -5.39], [-6.291, -8.816, -5.38], [-3.783, -1.26, -5.294], [-1.265, -1.256, -5.296], [-6.288, -6.29, -5.283], [-3.77, -6.292, -5.285], [-1.262, -2.526, -4.444], [-3.774, -10.059, -4.452], [-3.776, -2.528, -4.451], [-3.782, 0.006, -4.448], [-3.777, -5.016, -4.452], [-3.777, -7.555, -4.448], [-6.292, -7.56, -4.449], [-1.253, -5.025, -4.448], [-5.036, -10.071, -3.561], [-5.036, -7.553, -3.561], [-5.036, -5.036, -3.561], [-2.518, -10.071, -3.561], [-2.518, -7.553, -3.561], [-2.518, -5.036, -3.561], [-2.518, -2.518, -3.561], [-5.036, -2.518, -3.561], [-5.036, -8.812, -2.67], [-5.036, -6.294, -2.67], [-5.036, -3.777, -2.67], [-2.518, -8.812, -2.67], [-2.518, -6.294, -2.67], [-2.518, -3.777, -2.67], [-2.518, -1.259, -2.67], [-5.036, -1.259, -2.67], [-1.259, -1.259, -1.78], [-3.777, -8.812, -1.78], [-3.777, -6.294, -1.78], [-3.777, -1.259, -1.78], [-6.294, -8.812, -1.78], [-6.294, -6.294, -1.78], [-1.259, -3.777, -1.78], [-3.777, -3.777, -1.78], [-3.777, -10.071, -0.89], [-3.777, -7.553, -0.89], [-3.777, -5.036, -0.89], [-3.777, 0.0, -0.89], [-6.294, -7.553, -0.89], [-6.294, -5.036, -0.89], [-1.259, -2.518, -0.89], [-3.777, -2.518, -0.89], [-5.036, -2.518, 0.0], [-2.518, -10.071, 0.0], [-2.518, -7.553, 0.0], [-2.518, -2.518, 0.0], [-5.036, -10.071, 0.0], [-5.036, -7.553, 0.0], [-5.036, -5.036, 0.0], [-2.518, -5.036, 0.0], [-5.036, -1.259, 0.89], [-2.518, -8.812, 0.89], [-2.518, -6.294, 0.89], [-2.518, -1.259, 0.89], [-5.036, -8.812, 0.89], [-5.036, -6.294, 0.89], [-5.036, -3.777, 0.89], [-2.518, -3.777, 0.89], [-3.777, -3.777, 1.78], [-3.777, -1.259, 1.78], [-6.294, -8.812, 1.78], [-1.259, -3.777, 1.78], [-1.259, -1.259, 1.78], [-3.777, -8.812, 1.78], [-3.777, -6.294, 1.78], [-6.294, -6.294, 1.78], [-3.777, -2.518, 2.67], [-6.294, -10.071, 2.67], [-6.294, -7.553, 2.67], [-1.259, -2.518, 2.67], [-3.777, -10.071, 2.67], [-3.777, -7.553, 2.67], [-3.777, -5.036, 2.67], [-1.259, -5.036, 2.67], [-2.518, -5.036, 3.561], [-2.518, -2.518, 3.561], [-5.036, -10.071, 3.561], [-5.036, -5.036, 3.561], [-5.036, -2.518, 3.561], [-2.518, -10.071, 3.561], [-2.518, -7.553, 3.561], [-5.036, -7.553, 3.561], [-5.034, -6.28, 4.45], [-5.031, -8.826, 4.454], [-2.517, -6.28, 4.45], [-2.514, -8.825, 4.449], [-5.033, -1.248, 4.45], [-2.518, -1.248, 4.454], [-5.034, -3.788, 4.45], [-2.512, -3.788, 4.455], [-3.776, -6.276, 5.338], [-6.295, -8.83, 5.34], [-6.294, -6.281, 5.338], [-1.255, -1.25, 5.335], [-3.776, -3.796, 5.342], [-3.772, -8.825, 5.341], [-3.777, -1.246, 5.348], [-1.251, -3.785, 5.342], [-6.298, -7.557, 6.177], [-3.784, -7.546, 6.173], [-3.769, -2.521, 6.191], [-1.254, -2.515, 6.181], [-3.78, -5.036, 6.283], [-1.267, -0.012, 6.268], [-1.265, -5.028, 6.274], [-3.776, -0.003, 6.29], [-5.046, -7.548, 7.028], [-2.528, -7.561, 7.025], [-2.5, -2.514, 7.043], [-5.032, -2.514, 7.045], [-2.51, -5.043, 7.209], [-2.507, 0.002, 7.21], [-5.048, -5.031, 7.203], [-0.019, 0.001, 7.203], [-5.04, -8.72, 8.01], [-2.526, -6.388, 8.008], [-2.537, -8.732, 8.013], [-2.507, -1.343, 8.029], [-5.057, -6.368, 8.007], [-2.497, -3.695, 8.021], [-5.027, -3.693, 8.038], [-5.033, -1.334, 8.037], [-6.308, -8.428, 8.788], [-3.795, -6.688, 8.786], [-3.745, -3.341, 8.832], [-3.762, -1.697, 8.836], [-3.798, -8.321, 8.843], [-6.318, -6.794, 8.84], [-1.25, -1.686, 8.857], [-1.244, -3.351, 8.855], [-6.333, -8.994, 10.036], [-3.818, -6.12, 10.034], [-3.667, -1.322, 10.16], [-3.67, -3.715, 10.159], [-1.267, -3.823, 10.172], [-1.271, -1.215, 10.174], [-3.857, -8.577, 10.207], [-6.374, -6.538, 10.205], [-4.963, -9.765, 11.428], [-2.447, -5.343, 11.424], [-2.47, -2.519, 11.469], [-2.357, -8.26, 11.545], [-4.875, -6.85, 11.544], [-4.95, -1.1, 11.636], [-4.95, -3.939, 11.636], [-5.774, -5.397, 12.734], [-3.256, -9.713, 12.736], [-5.728, -8.288, 12.748], [-3.21, -6.821, 12.747], [-0.758, -2.52, 12.791], [-3.248, -1.088, 12.8], [-3.247, -3.952, 12.8], [-4.072, -8.274, 13.945], [-6.589, -6.834, 13.944], [-4.081, -5.404, 13.957], [-6.599, -9.704, 13.958], [-1.58, -1.069, 13.976], [-1.579, -3.969, 13.975], [-4.085, -2.519, 13.992], [-4.931, -9.701, 16.267], [-2.41, -8.267, 16.266], [-4.928, -6.832, 16.266], [-2.414, -2.514, 16.276], [-4.931, -1.069, 16.277], [-2.414, -5.398, 16.267], [-4.931, -3.959, 16.277], [-6.606, -9.709, 18.589], [-4.088, -8.271, 18.588], [-6.606, -6.833, 18.588], [-4.088, -2.516, 18.589], [-1.571, -1.077, 18.589], [-4.088, -5.395, 18.589], [-1.571, -3.956, 18.589], [-3.246, -1.078, 19.784], [-3.246, -9.71, 19.784], [-5.763, -8.272, 19.784], [-3.246, -3.957, 19.784], [-0.728, -2.518, 19.784], [-3.246, -6.834, 19.784], [-5.763, -5.396, 19.784], [-4.923, -9.709, 20.985], [-2.405, -8.271, 20.986], [-4.923, -6.833, 20.986], [-2.405, -2.517, 20.986], [-4.922, -1.077, 20.985], [-2.405, -5.396, 20.985], [-4.922, -3.956, 20.985], [-6.597, -9.703, 23.307], [-4.083, -8.27, 23.309], [-6.601, -6.834, 23.308], [-4.078, -2.516, 23.299], [-1.562, -1.072, 23.297], [-4.079, -5.4, 23.307], [-1.562, -3.961, 23.297]]}, "structure_relaxed_in_r2scan": {"lattice_angstrom": [[-5.035, 0.0, 0.0], [-2.518, -10.071, 0.0], [-1.429, -1.27, 38.733]], "species": ["Ti", "Ti", "Ti", "Ti", "Ti", "Ti", "Ti", "C", "C", "C", "C", "C", "C", "C", "Ti", "Ti", "Ti", "Ti", "Ti", "Ti", "Ti", "O", "O", "O", "O", "O", "O", "O", "O", "C", "C", "C", "C", "C", "C", "C", "C", "C", "C", "C", "C", "C", "C", "C", "C", "C", "C", "C", "C", "C", "C", "C", "C", "C", "C", "C", "C", "C", "C", "C", "C", "C", "C", "C", "C", "C", "C", "C", "C", "C", "C", "C", "C", "C", "C", "C", "C", "C", "C", "C", "C", "C", "C", "C", "C", "C", "C", "C", "C", "C", "C", "C", "C", "C", "C", "C", "C", "C", "C", "C", "C", "C", "C", "C", "C", "C", "C", "C", "C", "C", "C", "C", "C", "C", "C", "C", "C", "C", "C", "C", "C", "C", "C", "C", "C", "C", "C", "C", "C", "C", "C", "C", "C", "C", "C", "C", "C", "C", "C", "C", "C", "C", "C", "C", "C", "C", "C", "C", "C", "C", "C", "C", "C", "C", "C", "C", "C", "C", "C", "C", "C", "C", "C", "C", "C", "C", "C", "C", "C", "C", "C", "C", "C", "C", "C", "C", "C", "C", "C", "C", "C", "C", "C", "C", "C", "C", "C", "C", "C", "O", "O", "O", "O", "O", "O", "O", "O", "Ti", "Ti", "Ti", "Ti", "Ti", "Ti", "Ti", "C", "C", "C", "C", "C", "C", "C", "Ti", "Ti", "Ti", "Ti", "Ti", "Ti", "Ti", "Al", "Al", "Al", "Al", "Al", "Al", "Al", "Ti", "Ti", "Ti", "Ti", "Ti", "Ti", "Ti", "C", "C", "C", "C", "C", "C", "C", "Ti", "Ti", "Ti", "Ti", "Ti", "Ti", "Ti", "Al", "Al", "Al", "Al", "Al", "Al", "Al"], "cartesian_positions_angstrom": [[-0.964, -1.259, -13.092], [-3.472, -2.703, -13.091], [-5.989, -9.883, -13.092], [-5.999, -4.137, -13.071], [-3.482, -8.452, -13.071], [-3.492, -5.578, -13.075], [-6.008, -7.008, -13.072], [-4.322, -9.891, -11.886], [-1.804, -2.695, -11.887], [-4.293, -1.258, -11.878], [-1.831, -5.562, -11.862], [-4.348, -7.024, -11.86], [-6.821, -8.444, -11.846], [-4.303, -4.141, -11.845], [-2.607, -9.898, -10.729], [-5.126, -2.689, -10.729], [-5.191, -5.575, -10.685], [-2.674, -7.009, -10.685], [-2.586, -1.257, -10.626], [-2.608, -4.108, -10.594], [-5.126, -8.478, -10.595], [-6.221, -7.323, -9.321], [-3.703, -5.266, -9.32], [-3.78, -2.555, -9.275], [-6.297, -10.032, -9.275], [-1.368, -0.076, -9.264], [-1.368, -2.44, -9.264], [-1.223, -4.864, -9.168], [-3.741, -7.725, -9.169], [-3.793, -2.093, -7.96], [-3.793, -0.428, -7.962], [-6.268, -7.059, -7.968], [-3.751, -5.526, -7.965], [-1.287, -0.438, -7.948], [-1.288, -2.081, -7.946], [-6.28, -5.417, -7.918], [-3.76, -7.169, -7.921], [-5.05, -2.452, -7.144], [-5.05, -0.07, -7.145], [-2.537, -0.076, -7.128], [-2.537, -2.446, -7.127], [-5.015, -5.114, -7.134], [-2.496, -7.47, -7.132], [-2.511, -5.115, -7.128], [-5.029, -7.472, -7.129], [-5.028, -3.784, -6.316], [-2.528, -3.782, -6.311], [-2.51, -8.806, -6.322], [-5.045, -8.808, -6.315], [-5.044, -1.26, -6.166], [-2.533, -1.261, -6.153], [-5.018, -6.292, -6.146], [-2.501, -6.293, -6.144], [-3.777, -8.812, -5.395], [-3.778, -3.771, -5.385], [-1.259, -3.777, -5.391], [-6.297, -8.817, -5.388], [-3.787, -1.258, -5.301], [-1.265, -1.258, -5.304], [-6.281, -6.294, -5.29], [-3.763, -6.296, -5.288], [-1.259, -2.524, -4.454], [-3.777, -10.062, -4.454], [-3.779, -2.523, -4.45], [-3.779, 0.007, -4.45], [-3.776, -5.023, -4.448], [-3.775, -7.566, -4.448], [-6.293, -7.565, -4.448], [-1.258, -5.027, -4.449], [-5.036, -10.071, -3.561], [-5.036, -7.553, -3.561], [-5.036, -5.036, -3.561], [-2.518, -10.071, -3.561], [-2.518, -7.553, -3.561], [-2.518, -5.036, -3.561], [-2.518, -2.518, -3.561], [-5.036, -2.518, -3.561], [-5.036, -8.812, -2.67], [-5.036, -6.294, -2.67], [-5.036, -3.777, -2.67], [-2.518, -8.812, -2.67], [-2.518, -6.294, -2.67], [-2.518, -3.777, -2.67], [-2.518, -1.259, -2.67], [-5.036, -1.259, -2.67], [-1.259, -1.259, -1.78], [-3.777, -8.812, -1.78], [-3.777, -6.294, -1.78], [-3.777, -1.259, -1.78], [-6.294, -8.812, -1.78], [-6.294, -6.294, -1.78], [-1.259, -3.777, -1.78], [-3.777, -3.777, -1.78], [-3.777, -10.071, -0.89], [-3.777, -7.553, -0.89], [-3.777, -5.036, -0.89], [-3.777, 0.0, -0.89], [-6.294, -7.553, -0.89], [-6.294, -5.036, -0.89], [-1.259, -2.518, -0.89], [-3.777, -2.518, -0.89], [-5.036, -2.518, 0.0], [-2.518, -10.071, 0.0], [-2.518, -7.553, 0.0], [-2.518, -2.518, 0.0], [-5.036, -10.071, 0.0], [-5.036, -7.553, 0.0], [-5.036, -5.036, 0.0], [-2.518, -5.036, 0.0], [-5.036, -1.259, 0.89], [-2.518, -8.812, 0.89], [-2.518, -6.294, 0.89], [-2.518, -1.259, 0.89], [-5.036, -8.812, 0.89], [-5.036, -6.294, 0.89], [-5.036, -3.777, 0.89], [-2.518, -3.777, 0.89], [-3.777, -3.777, 1.78], [-3.777, -1.259, 1.78], [-6.294, -8.812, 1.78], [-1.259, -3.777, 1.78], [-1.259, -1.259, 1.78], [-3.777, -8.812, 1.78], [-3.777, -6.294, 1.78], [-6.294, -6.294, 1.78], [-3.777, -2.518, 2.67], [-6.294, -10.071, 2.67], [-6.294, -7.553, 2.67], [-1.259, -2.518, 2.67], [-3.777, -10.071, 2.67], [-3.777, -7.553, 2.67], [-3.777, -5.036, 2.67], [-1.259, -5.036, 2.67], [-2.518, -5.036, 3.561], [-2.518, -2.518, 3.561], [-5.036, -10.071, 3.561], [-5.036, -5.036, 3.561], [-5.036, -2.518, 3.561], [-2.518, -10.071, 3.561], [-2.518, -7.553, 3.561], [-5.036, -7.553, 3.561], [-5.041, -6.282, 4.45], [-5.036, -8.825, 4.448], [-2.521, -6.281, 4.45], [-2.518, -8.825, 4.447], [-5.037, -1.246, 4.451], [-2.52, -1.247, 4.452], [-5.033, -3.789, 4.451], [-2.516, -3.788, 4.452], [-3.782, -6.278, 5.339], [-6.296, -8.828, 5.336], [-6.299, -6.283, 5.341], [-1.258, -1.247, 5.341], [-3.775, -3.788, 5.346], [-3.777, -8.825, 5.334], [-3.778, -1.249, 5.345], [-1.254, -3.786, 5.343], [-6.3, -7.56, 6.177], [-3.784, -7.551, 6.175], [-3.768, -2.519, 6.191], [-1.249, -2.515, 6.189], [-3.774, -5.036, 6.289], [-1.257, 0.0, 6.279], [-1.258, -5.032, 6.28], [-3.774, 0.001, 6.285], [-5.046, -7.552, 7.031], [-2.529, -7.553, 7.028], [-2.502, -2.519, 7.042], [-5.026, -2.522, 7.051], [-2.508, -5.033, 7.208], [-2.507, -0.002, 7.204], [-5.043, -5.032, 7.21], [-0.006, -0.001, 7.208], [-5.041, -8.734, 8.01], [-2.518, -6.374, 8.01], [-2.537, -8.733, 8.013], [-2.492, -1.336, 8.02], [-5.054, -6.37, 8.013], [-2.509, -3.699, 8.023], [-5.03, -3.705, 8.04], [-5.016, -1.332, 8.034], [-6.309, -8.427, 8.804], [-3.789, -6.675, 8.801], [-3.758, -3.337, 8.84], [-3.742, -1.698, 8.835], [-3.801, -8.319, 8.85], [-6.314, -6.783, 8.852], [-1.236, -1.686, 8.851], [-1.253, -3.347, 8.853], [-6.329, -8.984, 10.054], [-3.811, -6.125, 10.053], [-3.664, -1.337, 10.152], [-3.666, -3.703, 10.153], [-1.256, -3.817, 10.164], [-1.254, -1.222, 10.163], [-3.849, -8.582, 10.206], [-6.366, -6.526, 10.207], [-4.944, -9.74, 11.482], [-2.426, -5.37, 11.481], [-2.448, -2.52, 11.514], [-2.361, -8.272, 11.571], [-4.877, -6.839, 11.572], [-4.944, -1.088, 11.617], [-4.945, -3.951, 11.617], [-5.767, -5.404, 12.733], [-3.249, -9.706, 12.732], [-5.721, -8.286, 12.749], [-3.204, -6.824, 12.746], [-0.741, -2.519, 12.766], [-3.23, -1.082, 12.774], [-3.23, -3.957, 12.774], [-4.06, -8.269, 13.962], [-6.58, -6.84, 13.959], [-4.07, -5.396, 13.958], [-6.588, -9.71, 13.958], [-1.562, -1.073, 13.978], [-1.563, -3.965, 13.979], [-4.071, -2.518, 13.98], [-4.924, -9.704, 16.273], [-2.404, -8.267, 16.276], [-4.922, -6.836, 16.275], [-2.402, -2.516, 16.278], [-4.924, -1.073, 16.281], [-2.405, -5.397, 16.273], [-4.924, -3.959, 16.28], [-6.591, -9.715, 18.615], [-4.074, -8.279, 18.613], [-6.591, -6.838, 18.614], [-4.074, -2.522, 18.615], [-1.557, -1.084, 18.612], [-4.073, -5.401, 18.614], [-1.556, -3.961, 18.612], [-3.231, -1.085, 19.811], [-3.231, -9.718, 19.811], [-5.749, -8.278, 19.811], [-3.231, -3.962, 19.81], [-0.714, -2.524, 19.81], [-3.232, -6.84, 19.81], [-5.749, -5.4, 19.81], [-4.907, -9.717, 21.006], [-2.389, -8.28, 21.007], [-4.907, -6.838, 21.008], [-2.389, -2.524, 21.006], [-4.906, -1.086, 21.008], [-2.39, -5.403, 21.005], [-4.906, -3.963, 21.008], [-6.575, -9.721, 23.347], [-4.059, -8.282, 23.345], [-6.576, -6.851, 23.344], [-4.061, -2.531, 23.343], [-1.539, -1.088, 23.34], [-4.056, -5.414, 23.348], [-1.539, -3.974, 23.339]]}}], "notes_on_the_results": {"notes": ["the search could add or remove atoms at the chemical potentials given, as if from a reservoir, and the interface energy includes what that gained; had the two crystals been their only source, with pure elements left over, the same cells would give −5.33 J/m², or less if those elements reacted in turn"]}, "run_times": ["structure search with the learned potential PET-MAD, 2 runs (219 to 253 atoms): 1,855 to 2,372 s each on 16 vCPUs (AMD EPYC).", "r²SCAN relaxation in our DFT code, 2 runs (219 to 253 atoms): 466 to 896 s each on 16 vCPUs (AMD EPYC).", "r²SCAN single point in our DFT code, 2 runs (219 to 253 atoms): 1,007 to 1,550 s each on 16 vCPUs (AMD EPYC, Intel Xeon)."]}